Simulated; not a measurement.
{"formula": "YbZnGaAl2", "space_group": "I4mm", "property": "relaxed structure and formation energy", "method": {"name": "r²SCAN", "program": "dft", "known_error": "On alloys and other crystals with few anions or none in our tests, it missed measured formation enthalpies by 0.05 eV per atom and volumes by 1.5% on average. Its competing phases and elements may have used any of our builds. Put on one zero, their energies agreed within 0.13 meV per atom in nine of ten, but about one magnetic run in fifty ended in another state."}, "notes": ["A learned potential took the relaxation's first steps, and DFT finished it. No distortion of lower symmetry was looked for, except any that an order of spins or orbitals brings, so the crystal may be unstable against one.", "The hull is built from a list of measured and predicted phases of these elements, in the same method. Most of those were relaxed by a learned potential and then loosely by DFT, which in a few left the potential's cell as it was.", "The states at the Fermi level are averaged over about 0.1 eV.", "The formation energy is relative to fcc Yb, hcp Zn, α-Ga and fcc Al.", "Our list of phases has no other structure of this formula, so none was compared.", "r²SCAN binds trivalent Yb too weakly, by about 0.6 eV for each Yb atom beyond its usual error, and divalent YbCl₂ by 0.4, in our tests against measurement. It also puts Yb's filled 4f levels too high, which narrows the gap of a compound of divalent Yb or closes it."], "structure": {"cell": {"a": 4.092, "c": 11.09}, "sites": [["Yb", "2a", 0, 0, 0], ["Zn", "2a", 0, 0, 0.3873], ["Ga", "2a", 0, 0, 0.6044], ["Al", "4b", 0, 0.5, 0.25]], "relaxed_in": "r²SCAN", "before_relaxation": {"source": "a calculated one from the Open Quantum Materials Database", "space_group": "I4mm", "cell": {"a": 4.107, "c": 11.354}, "sites": [["Yb", "2a", 0, 0, 0], ["Zn", "2a", 0, 0, 0.3902], ["Ga", "2a", 0, 0, 0.6068], ["Al", "4b", 0, 0.5, 0.251]]}}, "values": {"formation_energy_eV_per_atom": -0.448, "energy_above_hull_meV_per_atom": 0, "cohesive_energy_eV_per_atom": 3.15, "band_gap_eV": 0.0, "states_at_fermi_level_per_eV_per_atom": 0.35, "unenhanced_sommerfeld_coefficient_mJ_per_K2_per_mol_of_atoms": 0.83, "density_g_per_cm3": 6.47, "volume_Å3_per_atom": 18.57, "magnetic_order": "none", "formation_energy_with_spin_orbit_eV_per_atom": -0.448, "band_gap_with_spin_orbit_eV": 0.0, "states_at_fermi_level_with_spin_orbit_per_eV_per_atom": null, "dimensions_of_bonding": 3, "is_polar": true, "nearest_neighbours_Å": {"Zn–Ga": 2.41, "Zn–Al": 2.55, "Yb–Ga": 3.12}, "neighbours": {"Yb": "4 Ga at 3.12 Å, 4 Zn at 3.15 Å and 8 Al at 3.45 Å", "Zn": "1 Ga at 2.41 Å, 4 Al at 2.55 Å and 4 Yb at 3.15 Å", "Ga": "1 Zn at 2.41 Å, 4 Al at 2.61 Å and 4 Yb at 3.12 Å", "Al": "2 Zn at 2.55 Å, 2 Ga at 2.61 Å, 4 Al at 2.89 Å and 4 Yb at 3.45 Å [distorted cuboctahedron]"}, "lowest_mixture_of_other_formulas": [{"formula": "YbGa2Al2", "space_group": "I4/mmm", "share_of_atoms": 0.5, "formation_energy_eV_per_atom": -0.435, "structure_is_from": "the Materials Project"}, {"formula": "YbZn2Al2", "space_group": "I4/mmm", "share_of_atoms": 0.5, "formation_energy_eV_per_atom": -0.393, "structure_is_by_analogy": true}], "energy_above_that_mixture_meV_per_atom": -34}, "notes_on_the_results": {"notes": ["The values with spin–orbit coupling rest on a further run, with no atom moved. All the others leave it out. The states vary steeply with energy near the Fermi level, so their average can be far from the density at that level itself.", "The relaxed crystal is itself among the listed phases, one from OQMD.", "No lower state came from starting with parallel or opposed spins."]}, "run_times": {"relaxation_and_ground_state": ["The learned potential PET-MAD, first guess at the structure, which DFT may not use (5 atoms): 12 s on 4 vCPUs (AMD EPYC).", "r²SCAN single point, 10 runs: from 3 s (5 atoms, 400 k-points, light settings) to 11 s (10 atoms, 200 k-points, spin-polarised, light settings) on 4 vCPUs (AMD EPYC), summing to 57 s.", "r²SCAN single point (10 atoms, 288 k-points, spin-polarised, light settings): 14 s on 16 vCPUs (Intel Xeon).", "r²SCAN relaxation (5 atoms, 400 k-points, 6 steps): 9 s on 4 vCPUs (AMD EPYC).", "r²SCAN single point with band energies (5 atoms, 512 k-points, bands at 187 k-points): 8 s on 4 vCPUs (AMD EPYC).", "r²SCAN single point with density of states (5 atoms, 243 k-points, 1,944-point k-mesh for the density of states): 8 s on 4 vCPUs (AMD EPYC).", "r²SCAN+SOC single point with density of states (5 atoms, 243 k-points, 1,944-point k-mesh for the density of states): 16 s on 16 vCPUs (Intel Xeon).", "Together these used 14 vCPU-minutes."]}}